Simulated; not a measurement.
{"material": "amorphous Al₀.₅Ca₀.₅O₀.₉₁N₀.₂₃ on Si₃Ge", "family": "amorphous insulators on silicon, germanium and other cubic channels", "design": {"channel": "Si3Ge", "host": "Ca", "guest": "Al", "share": 0.5, "nitrogen": 0.2}, "what": "one periodic stack of amorphous Al₀.₅Ca₀.₅O₀.₉₁N₀.₂₃ and Si₃Ge(001), with two interfaces", "formula": "Al32Ca32Ge24N18O69Si64", "method": "A stack is periodic, with two abrupt interfaces on Si₃Ge(001), and has no native oxide, interlayer, hydrogen or fixed charge. The insulator has just enough extra anions to take the electrons of the faces' cut bonds. The channel is an unstrained, ordered cell of eight atoms, and not a random alloy. The insulator was melted and quenched between the faces by the learned potential PET-MAD, with every mass set to 25 u, under restraints that keep the channel whole, its back bonds free of anions, the anions apart and the film unpolarised. Then r²SCAN relaxed it for up to about eight steps at one k-point, with the channel's inner planes held, and lined up the two sides by the potentials at their atoms. The insulator's edges are medians over 6 cells of the glass alone, which PET-MAD quenched and r²SCAN relaxed. They are from PBE0 with 1/ε∞ of exact exchange, in one snapshot of PET-MAD's zero-point and 300 K vibrations. The channel's edges are HSE06's at r²SCAN's lattice, with the valence edge raised as spin–orbit coupling raises r²SCAN's. The code is our DFT code, but for the channel's lattice and spin–orbit shift and the glass's ε∞, which are VASP's.", "check_against_measurements": {"summary": "This method failed its check, against internal photoemission from one group on 12 channels and photoemission from seven groups on silicon. Between channels, a change in the insulator's conduction edge over the channel's valence edge was 0.68 eV off (root mean square), where 0.5 was allowed and predicting no change gives 0.70. A change of insulator was 0.69 eV off for electrons, against 0.64, and 0.87 for holes, against 0.92. Without silica, both were about twice as far off as predicting no change. Against internal photoemission, the conduction edges of insulators other than silica lay 0.5 eV too low on silicon, on average, and 0.5 eV too high on germanium. Barriers for holes were 0.7 eV too high on average, and Al₂O₃'s and HfO₂'s on silicon 0.9 to 2.3 eV too high. Nine of the alloy channels weren't compared, SiGe among them. The channel's gap, which the barrier for electrons subtracts, is unchecked, as are the density, the permittivity and the bonds.", "properties": {}}, "caveats": ["The potential feels no long-range field, and it sets where the ions near the interface end up, and so the interface's dipole. Melting eight pairs again in r²SCAN moved their mean barriers by up to 0.7 eV, and the standard errors leave that out.", "A stack has a gap if r²SCAN gives it over 0.3 eV at its one k-point. The others are averaged in, and the mean is unsound if they are the majority.", "By our own rule, a cell is partly crystallised if its cations' strongest Bragg peak is over half a perfect crystal's. Glassy ones have 0.15 to 0.4 of it, and some lie between.", "The hybrid's gaps of these glasses can miss those of real films by about 2 eV either way. Silica's is 9.9 eV against a measured 8.9 (Afanas'ev and Stesmans, 2000)."], "against_photoemission": "This very pair wasn't compared. In the check's Al₂O₃ on Si, the insulator's conduction edge over the channel's valence edge is 1.37 eV below the median of 4 series of measurements (whose values span 0.6 eV), and the barrier for holes is 1.87 eV above the median of 6 series of measurements (whose values span 1.0 eV). In the check's Al₂Hf₂O₇ on Si, the insulator's conduction edge over the channel's valence edge is 0.76 eV below one group's measured value, and the barrier for holes is 1.77 eV above one group's measured value. In the check's AlLaO₃ on Si, the insulator's conduction edge over the channel's valence edge is within 0.1 eV of one group's measured value, and the barrier for holes is 0.36 eV above what follows from that group's gap of the insulator. Nitrogen moves the valence edge, and this design may miss by another amount.", "this_stack": {"electron_barrier_ev": 2.187, "hole_barrier_ev": 1.214, "r2scan_gap_at_one_k_point_ev": 0.086}, "mean_of_all_stacks": {"electron_barrier_ev": 1.455, "hole_barrier_ev": 1.947, "percent_with_a_gap": 70.0}, "partly_crystallised": false, "strongest_bragg_peak_of_the_cations": 0.184, "mean_atom_of_the_channel_faces": {"bonds_to_insulator_anions": 1.812, "bonds_to_insulator_cations": 0.0, "bonds_along_the_face": 0.0, "share_with_under_four_bonds": 0.188}, "largest_force_left_ev_angstrom": 0.073, "quench_ps": 13.8, "structure_from_learned_potential": {"lattice_angstrom": [[10.99, 0.0, 0.0], [0.0, 10.99, 0.0], [0.0, 0.0, 33.36]], "sites_fractional": [["Si", 0.0036, 0.0362, 0.4118], ["Si", 0.2215, 0.2297, 0.4138], ["Si", 0.0141, 0.524, 0.4136], ["Si", 0.2406, 0.7195, 0.4186], ["Si", 0.5101, 0.0382, 0.4222], ["Si", 0.7258, 0.2354, 0.4111], ["Si", 0.5501, 0.5538, 0.4115], ["Si", 0.7186, 0.7342, 0.4216], ["Ge", 0.1169, 0.3747, 0.3726], ["Si", 0.3749, 0.1305, 0.3735], ["Ge", 0.1241, 0.8752, 0.3783], ["Si", 0.3836, 0.6316, 0.3727], ["Ge", 0.6245, 0.3845, 0.3711], ["Si", 0.8677, 0.133, 0.3679], ["Ge", 0.6137, 0.8811, 0.3784], ["Si", 0.8696, 0.6375, 0.3751], ["Si", 0.9976, 0.2522, 0.3286], ["Ge", 0.2512, 0.999, 0.3321], ["Si", 0.9998, 0.7537, 0.3322], ["Ge", 0.2537, 0.5002, 0.3314], ["Si", 0.4971, 0.2536, 0.3305], ["Ge", 0.746, 0.9945, 0.3308], ["Si", 0.5011, 0.7567, 0.3308], ["Ge", 0.7571, 0.5058, 0.3301], ["Si", 0.1236, 0.1264, 0.2883], ["Si", 0.3764, 0.3736, 0.2883], ["Si", 0.1236, 0.6264, 0.2883], ["Si", 0.3764, 0.8736, 0.2883], ["Si", 0.6236, 0.1264, 0.2883], ["Si", 0.8764, 0.3736, 0.2883], ["Si", 0.6236, 0.6264, 0.2883], ["Si", 0.8764, 0.8736, 0.2883], ["Si", 0.9986, 0.0014, 0.248], ["Si", 0.2514, 0.2486, 0.248], ["Si", 0.9986, 0.5014, 0.248], ["Si", 0.2514, 0.7486, 0.248], ["Si", 0.4986, 0.0014, 0.248], ["Si", 0.7514, 0.2486, 0.248], ["Si", 0.4986, 0.5014, 0.248], ["Si", 0.7514, 0.7486, 0.248], ["Ge", 0.1236, 0.3736, 0.2068], ["Si", 0.3764, 0.1264, 0.2068], ["Ge", 0.1236, 0.8736, 0.2068], ["Si", 0.3764, 0.6264, 0.2068], ["Ge", 0.6236, 0.3736, 0.2068], ["Si", 0.8764, 0.1264, 0.2068], ["Ge", 0.6236, 0.8736, 0.2068], ["Si", 0.8764, 0.6264, 0.2068], ["Si", 0.9986, 0.2486, 0.1647], ["Ge", 0.2514, 0.0014, 0.1647], ["Si", 0.9986, 0.7486, 0.1647], ["Ge", 0.2514, 0.5014, 0.1647], ["Si", 0.4986, 0.2486, 0.1647], ["Ge", 0.7514, 0.0014, 0.1647], ["Si", 0.4986, 0.7486, 0.1647], ["Ge", 0.7514, 0.5014, 0.1647], ["Si", 0.1236, 0.1264, 0.1235], ["Si", 0.3764, 0.3736, 0.1235], ["Si", 0.1236, 0.6264, 0.1235], ["Si", 0.3764, 0.8736, 0.1235], ["Si", 0.6236, 0.1264, 0.1235], ["Si", 0.8764, 0.3736, 0.1235], ["Si", 0.6236, 0.6264, 0.1235], ["Si", 0.8764, 0.8736, 0.1235], ["Si", 0.0003, 0.9996, 0.0823], ["Si", 0.2492, 0.2556, 0.0825], ["Si", 0.9957, 0.5086, 0.0812], ["Si", 0.2491, 0.7507, 0.0808], ["Si", 0.4984, 0.9979, 0.0849], ["Si", 0.7498, 0.2523, 0.084], ["Si", 0.4988, 0.4993, 0.0825], ["Si", 0.7462, 0.7557, 0.085], ["Ge", 0.1213, 0.3826, 0.0383], ["Si", 0.3822, 0.1274, 0.0458], ["Ge", 0.1155, 0.8717, 0.0358], ["Si", 0.3789, 0.6271, 0.041], ["Ge", 0.6256, 0.3709, 0.0407], ["Si", 0.8699, 0.126, 0.0443], ["Ge", 0.6187, 0.874, 0.043], ["Si", 0.8765, 0.6522, 0.0428], ["Si", 0.0079, 0.2288, 0.0035], ["Ge", 0.2398, 0.03, 0.0008], ["Si", 0.9478, 0.8039, 0.9914], ["Ge", 0.2235, 0.5422, 0.997], ["Si", 0.5261, 0.2133, 0.0015], ["Ge", 0.7375, 0.01, 0.0007], ["Si", 0.521, 0.7342, 0.9987], ["Ge", 0.7364, 0.5338, 0.0044], ["O", 0.9488, 0.3425, 0.89], ["O", 0.302, 0.3589, 0.6067], ["Al", 0.1588, 0.9971, 0.8796], ["O", 0.9488, 0.2642, 0.9589], ["Al", 0.7788, 0.462, 0.7131], ["O", 0.5277, 0.1456, 0.8227], ["O", 0.896, 0.5732, 0.5393], ["Ca", 0.24, 0.9347, 0.4927], ["O", 0.8066, 0.3567, 0.7564], ["N", 0.125, 0.4153, 0.5471], ["O", 0.3055, 0.0487, 0.9515], ["O", 0.1731, 0.0958, 0.5311], ["Al", 0.2304, 0.716, 0.5878], ["O", 0.303, 0.6078, 0.5559], ["O", 0.413, 0.7141, 0.7123], ["O", 0.7724, 0.1068, 0.8089], ["Ca", 0.8746, 0.9756, 0.9027], ["O", 0.5023, 0.4975, 0.4536], ["Al", 0.892, 0.8804, 0.4832], ["N", 0.679, 0.3451, 0.912], ["Al", 0.0543, 0.2459, 0.9152], ["Ca", 0.1296, 0.0507, 0.7857], ["Ca", 0.4165, 0.9318, 0.6119], ["N", 0.781, 0.1384, 0.6056], ["N", 0.6262, 0.1246, 0.9736], ["O", 0.0796, 0.6991, 0.768], ["Al", 0.5615, 0.0951, 0.6849], ["Al", 0.5149, 0.6536, 0.8629], ["N", 0.897, 0.5579, 0.8122], ["Ca", 0.6298, 0.2202, 0.7639], ["O", 0.0863, 0.9207, 0.8383], ["Ca", 0.7775, 0.4925, 0.4861], ["N", 0.71, 0.1046, 0.7074], ["N", 0.0167, 0.0018, 0.5981], ["O", 0.1296, 0.6186, 0.4245], ["N", 0.2147, 0.5475, 0.6775], ["O", 0.7079, 0.387, 0.6738], ["Al", 0.056, 0.7883, 0.8686], ["Ca", 0.752, 0.9332, 0.6432], ["Ca", 0.0812, 0.0208, 0.6682], ["Al", 0.7595, 0.4881, 0.7863], ["O", 0.8987, 0.773, 0.8761], ["O", 0.9246, 0.0048, 0.4514], ["O", 0.4273, 0.995, 0.4593], ["Al", 0.6208, 0.1902, 0.9192], ["O", 0.5632, 0.0255, 0.5716], ["Al", 0.8381, 0.3671, 0.9293], ["O", 0.8301, 0.4935, 0.9611], ["N", 0.6871, 0.5705, 0.7441], ["Al", 0.6097, 0.8097, 0.8016], ["Ca", 0.2564, 0.4592, 0.8768], ["O", 0.2439, 0.8701, 0.5644], ["O", 0.9242, 0.5201, 0.7021], ["Al", 0.1304, 0.8303, 0.7424], ["Al", 0.2828, 0.4443, 0.56], ["O", 0.4153, 0.4019, 0.5318], ["Ca", 0.0966, 0.3764, 0.706], ["Ca", 0.4328, 0.6118, 0.5042], ["O", 0.5356, 0.9407, 0.668], ["Ca", 0.6178, 0.7477, 0.7004], ["Al", 0.0647, 0.587, 0.8063], ["Ca", 0.2666, 0.7399, 0.9393], ["O", 0.4753, 0.4968, 0.8769], ["O", 0.1711, 0.8062, 0.692], ["O", 0.4021, 0.7468, 0.8854], ["Al", 0.6151, 0.1582, 0.5966], ["Ca", 0.798, 0.9659, 0.7473], ["O", 0.4454, 0.8133, 0.9662], ["O", 0.1172, 0.1368, 0.9905], ["O", 0.2627, 0.0883, 0.6157], ["N", 0.6816, 0.6214, 0.8719], ["O", 0.4592, 0.1754, 0.902], ["Al", 0.6374, 0.4535, 0.8699], ["O", 0.2655, 0.2868, 0.4555], ["Ca", 0.8305, 0.223, 0.6715], ["Ca", 0.8754, 0.6927, 0.7462], ["O", 0.134, 0.6604, 0.8507], ["Ca", 0.4956, 0.4754, 0.9465], ["Al", 0.3442, 0.2457, 0.7274], ["Al", 0.1691, 0.0127, 0.5757], ["Al", 0.3982, 0.1628, 0.851], ["Al", 0.3212, 0.4402, 0.6571], ["O", 0.5938, 0.8752, 0.7552], ["O", 0.3989, 0.3644, 0.7612], ["N", 0.0741, 0.6548, 0.5951], ["Al", 0.5733, 0.4101, 0.5442], ["O", 0.2872, 0.739, 0.4643], ["O", 0.7681, 0.7817, 0.8023], ["N", 0.516, 0.1971, 0.6407], ["N", 0.618, 0.1445, 0.4347], ["O", 0.5866, 0.9087, 0.8436], ["O", 0.9146, 0.4065, 0.6017], ["O", 0.1431, 0.8617, 0.9072], ["Al", 0.3475, 0.217, 0.6345], ["O", 0.3047, 0.0317, 0.8607], ["O", 0.208, 0.2304, 0.7605], ["O", 0.7537, 0.7898, 0.5923], ["O", 0.4304, 0.2849, 0.9706], ["N", 0.6462, 0.3469, 0.5894], ["O", 0.1145, 0.1282, 0.4285], ["N", 0.6204, 0.6304, 0.9786], ["Al", 0.5821, 0.3626, 0.6424], ["Al", 0.2689, 0.3443, 0.7926], ["O", 0.2531, 0.8986, 0.7694], ["Al", 0.0106, 0.512, 0.5721], ["O", 0.0267, 0.8152, 0.5008], ["O", 0.1712, 0.4644, 0.8042], ["O", 0.9716, 0.4892, 0.4581], ["Al", 0.6511, 0.0558, 0.8387], ["Ca", 0.7957, 0.6811, 0.9305], ["O", 0.307, 0.2873, 0.8398], ["Ca", 0.4768, 0.93, 0.9064], ["Ca", 0.4679, 0.2975, 0.4715], ["Ca", 0.0844, 0.6182, 0.4982], ["N", 0.7621, 0.7796, 0.4676], ["O", 0.6114, 0.5669, 0.5369], ["O", 0.2921, 0.5292, 0.947], ["Al", 0.8938, 0.072, 0.5691], ["O", 0.0291, 0.2164, 0.669], ["Ca", 0.7457, 0.5864, 0.5863], ["O", 0.9945, 0.7175, 0.9566], ["Ca", 0.0888, 0.269, 0.6055], ["O", 0.0453, 0.1007, 0.8949], ["O", 0.326, 0.7515, 0.6293], ["O", 0.4525, 0.1283, 0.7252], ["Ca", 0.7609, 0.1619, 0.4923], ["O", 0.8116, 0.2964, 0.4448], ["O", 0.0239, 0.9531, 0.7395], ["O", 0.4776, 0.4746, 0.6553], ["N", 0.8416, 0.9061, 0.9712], ["Ca", 0.2992, 0.7999, 0.8259], ["Ca", 0.4157, 0.9173, 0.7296], ["O", 0.493, 0.6942, 0.8111], ["O", 0.2087, 0.285, 0.9198], ["O", 0.6812, 0.3979, 0.823], ["Al", 0.8112, 0.2957, 0.5822], ["Al", 0.335, 0.2013, 0.9366], ["Ca", 0.0351, 0.6485, 0.6633], ["Ca", 0.6636, 0.8709, 0.5397], ["Ca", 0.8595, 0.291, 0.8268], ["Al", 0.8122, 0.6801, 0.8404], ["O", 0.6468, 0.3253, 0.5071], ["O", 0.6934, 0.0754, 0.891], ["O", 0.9022, 0.2202, 0.5429], ["O", 0.8116, 0.8156, 0.695], ["Al", 0.2916, 0.696, 0.678], ["N", 0.2885, 0.2882, 0.6797], ["Ca", 0.0937, 0.261, 0.5012], ["Ca", 0.4726, 0.5572, 0.751], ["Ca", 0.9557, 0.8032, 0.5674], ["O", 0.8362, 0.9731, 0.5276]]}, "structure_after_r2scan": {"lattice_angstrom": [[10.99, 0.0, 0.0], [0.0, 10.99, 0.0], [0.0, 0.0, 33.36]], "sites_fractional": [["Si", 0.0053, 0.026, 0.4111], ["Si", 0.2209, 0.2228, 0.4133], ["Si", 0.0134, 0.521, 0.4115], ["Si", 0.2442, 0.7093, 0.4175], ["Si", 0.5111, 0.0303, 0.4202], ["Si", 0.7329, 0.226, 0.4106], ["Si", 0.5524, 0.5442, 0.4116], ["Si", 0.7165, 0.7183, 0.4221], ["Ge", 0.118, 0.3701, 0.3712], ["Si", 0.3742, 0.1271, 0.3715], ["Ge", 0.1275, 0.8691, 0.3782], ["Si", 0.3873, 0.625, 0.3721], ["Ge", 0.629, 0.3791, 0.371], ["Si", 0.8717, 0.1254, 0.3672], ["Ge", 0.6175, 0.8724, 0.3765], ["Si", 0.8686, 0.635, 0.373], ["Si", 0.9965, 0.2491, 0.328], ["Ge", 0.2495, 0.9965, 0.3313], ["Si", 1.0, 0.7522, 0.332], ["Ge", 0.2541, 0.499, 0.3311], ["Si", 0.4983, 0.2524, 0.3306], ["Ge", 0.7453, 0.993, 0.3304], ["Si", 0.4995, 0.753, 0.3299], ["Ge", 0.7562, 0.5039, 0.3289], ["Si", 0.1236, 0.1264, 0.2883], ["Si", 0.3764, 0.3736, 0.2883], ["Si", 0.1236, 0.6264, 0.2883], ["Si", 0.3764, 0.8736, 0.2883], ["Si", 0.6236, 0.1264, 0.2883], ["Si", 0.8764, 0.3736, 0.2883], ["Si", 0.6236, 0.6264, 0.2883], ["Si", 0.8764, 0.8736, 0.2883], ["Si", 0.9986, 0.0014, 0.248], ["Si", 0.2514, 0.2486, 0.248], ["Si", 0.9986, 0.5014, 0.248], ["Si", 0.2514, 0.7486, 0.248], ["Si", 0.4986, 0.0014, 0.248], ["Si", 0.7514, 0.2486, 0.248], ["Si", 0.4986, 0.5014, 0.248], ["Si", 0.7514, 0.7486, 0.248], ["Ge", 0.1236, 0.3736, 0.2068], ["Si", 0.3764, 0.1264, 0.2068], ["Ge", 0.1236, 0.8736, 0.2068], ["Si", 0.3764, 0.6264, 0.2068], ["Ge", 0.6236, 0.3736, 0.2068], ["Si", 0.8764, 0.1264, 0.2068], ["Ge", 0.6236, 0.8736, 0.2068], ["Si", 0.8764, 0.6264, 0.2068], ["Si", 0.9986, 0.2486, 0.1647], ["Ge", 0.2514, 0.0014, 0.1647], ["Si", 0.9986, 0.7486, 0.1647], ["Ge", 0.2514, 0.5014, 0.1647], ["Si", 0.4986, 0.2486, 0.1647], ["Ge", 0.7514, 0.0014, 0.1647], ["Si", 0.4986, 0.7486, 0.1647], ["Ge", 0.7514, 0.5014, 0.1647], ["Si", 0.1236, 0.1264, 0.1235], ["Si", 0.3764, 0.3736, 0.1235], ["Si", 0.1236, 0.6264, 0.1235], ["Si", 0.3764, 0.8736, 0.1235], ["Si", 0.6236, 0.1264, 0.1235], ["Si", 0.8764, 0.3736, 0.1235], ["Si", 0.6236, 0.6264, 0.1235], ["Si", 0.8764, 0.8736, 0.1235], ["Si", 0.0024, 0.9973, 0.0825], ["Si", 0.2518, 0.2523, 0.0825], ["Si", 0.9958, 0.5097, 0.0814], ["Si", 0.2475, 0.7499, 0.0809], ["Si", 0.5008, 0.9946, 0.0845], ["Si", 0.7519, 0.2491, 0.0835], ["Si", 0.5027, 0.4944, 0.0826], ["Si", 0.7486, 0.7521, 0.0846], ["Ge", 0.1135, 0.372, 0.0393], ["Si", 0.3846, 0.1235, 0.0453], ["Ge", 0.1153, 0.8692, 0.0353], ["Si", 0.3866, 0.629, 0.0424], ["Ge", 0.6265, 0.3645, 0.0391], ["Si", 0.8691, 0.118, 0.0441], ["Ge", 0.6201, 0.8683, 0.042], ["Si", 0.8768, 0.647, 0.0414], ["Si", 0.008, 0.2168, 0.0033], ["Ge", 0.2424, 0.0249, 0.0013], ["Si", 0.9511, 0.7939, 0.9909], ["Ge", 0.2629, 0.4944, 0.0032], ["Si", 0.5289, 0.2036, 0.0004], ["Ge", 0.7425, 0.999, 0.9994], ["Si", 0.5268, 0.7254, 0.9973], ["Ge", 0.7397, 0.5248, 0.0037], ["O", 0.9509, 0.3193, 0.8889], ["O", 0.3058, 0.3261, 0.6048], ["Al", 0.162, 0.9763, 0.8789], ["O", 0.9509, 0.2512, 0.9585], ["Al", 0.7825, 0.4292, 0.7118], ["O", 0.5304, 0.1169, 0.8215], ["O", 0.9022, 0.5475, 0.5381], ["Ca", 0.2429, 0.9095, 0.4931], ["O", 0.8128, 0.3243, 0.7552], ["N", 0.1291, 0.3884, 0.545], ["O", 0.3057, 0.0346, 0.9513], ["O", 0.1777, 0.0681, 0.531], ["Al", 0.2356, 0.6871, 0.587], ["O", 0.3075, 0.5792, 0.555], ["O", 0.4188, 0.6802, 0.711], ["O", 0.7758, 0.0757, 0.8088], ["Ca", 0.8803, 0.9544, 0.8995], ["O", 0.5068, 0.4823, 0.4529], ["Al", 0.8968, 0.8628, 0.4825], ["N", 0.6836, 0.3219, 0.9107], ["Al", 0.0583, 0.2273, 0.9152], ["Ca", 0.132, 0.0223, 0.7837], ["Ca", 0.4228, 0.9027, 0.6109], ["N", 0.7871, 0.1079, 0.605], ["N", 0.6277, 0.1118, 0.973], ["O", 0.0804, 0.6665, 0.7638], ["Al", 0.5656, 0.0623, 0.6839], ["Al", 0.5217, 0.6275, 0.8627], ["N", 0.9019, 0.5293, 0.8104], ["Ca", 0.6347, 0.1891, 0.763], ["O", 0.0774, 0.9079, 0.8383], ["Ca", 0.7818, 0.4663, 0.4867], ["N", 0.7149, 0.0715, 0.7065], ["N", 0.0212, 0.9703, 0.5969], ["O", 0.1311, 0.6112, 0.421], ["N", 0.22, 0.5169, 0.6746], ["O", 0.7125, 0.3523, 0.6725], ["Al", 0.0614, 0.7664, 0.8654], ["Ca", 0.7603, 0.9017, 0.6426], ["Ca", 0.0932, 0.9917, 0.6667], ["Al", 0.7656, 0.4564, 0.7851], ["O", 0.9053, 0.7457, 0.8744], ["O", 0.9274, 0.9894, 0.4505], ["O", 0.4266, 0.9887, 0.4566], ["Al", 0.6234, 0.1681, 0.9183], ["O", 0.5695, 0.995, 0.5698], ["Al", 0.8411, 0.3485, 0.9284], ["O", 0.8298, 0.4769, 0.9598], ["N", 0.6916, 0.5374, 0.7428], ["Al", 0.6143, 0.781, 0.8008], ["Ca", 0.2625, 0.4346, 0.8731], ["O", 0.2488, 0.8408, 0.5629], ["O", 0.9276, 0.4872, 0.7], ["Al", 0.1351, 0.7998, 0.7409], ["Al", 0.2867, 0.4157, 0.5589], ["O", 0.4204, 0.3768, 0.5304], ["Ca", 0.1034, 0.3454, 0.7041], ["Ca", 0.4399, 0.5875, 0.5054], ["O", 0.541, 0.9082, 0.6669], ["Ca", 0.6214, 0.7173, 0.6994], ["Al", 0.0694, 0.5601, 0.804], ["Ca", 0.2725, 0.7194, 0.9398], ["O", 0.48, 0.4703, 0.8758], ["O", 0.1821, 0.7782, 0.6908], ["O", 0.4102, 0.7191, 0.8862], ["Al", 0.6213, 0.1262, 0.5954], ["Ca", 0.804, 0.9332, 0.7471], ["O", 0.4493, 0.8007, 0.9645], ["O", 0.1208, 0.1318, 0.9893], ["O", 0.2673, 0.0565, 0.6152], ["N", 0.6879, 0.5935, 0.871], ["O", 0.4617, 0.1541, 0.9009], ["Al", 0.6427, 0.4265, 0.8682], ["O", 0.266, 0.2775, 0.4549], ["Ca", 0.8381, 0.1908, 0.6716], ["Ca", 0.8778, 0.6593, 0.7445], ["O", 0.1402, 0.6409, 0.8462], ["Ca", 0.5121, 0.4586, 0.9447], ["Al", 0.3497, 0.2151, 0.7262], ["Al", 0.1737, 0.9827, 0.5752], ["Al", 0.402, 0.1376, 0.85], ["Al", 0.328, 0.4089, 0.6552], ["O", 0.5954, 0.8443, 0.7542], ["O", 0.4033, 0.335, 0.7596], ["N", 0.0791, 0.6264, 0.5939], ["Al", 0.5782, 0.3806, 0.5435], ["O", 0.2933, 0.722, 0.4631], ["O", 0.7725, 0.7528, 0.801], ["N", 0.5213, 0.1635, 0.6393], ["N", 0.6218, 0.1328, 0.4299], ["O", 0.5886, 0.8799, 0.8426], ["O", 0.9186, 0.3789, 0.5999], ["O", 0.1571, 0.8342, 0.9029], ["Al", 0.3528, 0.1858, 0.6334], ["O", 0.3085, 0.0061, 0.8592], ["O", 0.2124, 0.2009, 0.759], ["O", 0.7609, 0.7597, 0.5914], ["O", 0.4337, 0.2725, 0.9683], ["N", 0.6512, 0.3131, 0.5878], ["O", 0.1135, 0.1222, 0.4267], ["N", 0.6244, 0.6207, 0.9771], ["Al", 0.587, 0.3295, 0.6408], ["Al", 0.2727, 0.3157, 0.7908], ["O", 0.2554, 0.8666, 0.7694], ["Al", 0.0156, 0.4837, 0.5708], ["O", 0.031, 0.7931, 0.4982], ["O", 0.1766, 0.4372, 0.8029], ["O", 0.9673, 0.4856, 0.4551], ["Al", 0.6528, 0.0272, 0.8382], ["Ca", 0.8046, 0.6632, 0.9297], ["O", 0.3109, 0.2612, 0.8382], ["Ca", 0.4811, 0.9088, 0.9059], ["Ca", 0.4692, 0.2794, 0.4704], ["Ca", 0.0882, 0.5952, 0.498], ["N", 0.7623, 0.7676, 0.4671], ["O", 0.6199, 0.5366, 0.5362], ["O", 0.2987, 0.513, 0.9521], ["Al", 0.8991, 0.043, 0.5684], ["O", 0.036, 0.1861, 0.6671], ["Ca", 0.7529, 0.5563, 0.5862], ["O", 0.0047, 0.707, 0.9569], ["Ca", 0.0952, 0.2407, 0.6042], ["O", 0.0522, 0.0796, 0.8966], ["O", 0.3336, 0.7219, 0.6278], ["O", 0.4559, 0.0956, 0.7238], ["Ca", 0.7647, 0.1378, 0.4914], ["O", 0.819, 0.2785, 0.4455], ["O", 0.0296, 0.9234, 0.7373], ["O", 0.4834, 0.4431, 0.6515], ["N", 0.8452, 0.8937, 0.9693], ["Ca", 0.3126, 0.7807, 0.8272], ["Ca", 0.4164, 0.8837, 0.728], ["O", 0.4976, 0.6661, 0.8108], ["O", 0.2128, 0.2704, 0.9182], ["O", 0.6862, 0.3676, 0.8217], ["Al", 0.8163, 0.2653, 0.5821], ["Al", 0.3384, 0.1849, 0.9353], ["Ca", 0.0402, 0.6186, 0.6628], ["Ca", 0.6699, 0.8409, 0.5391], ["Ca", 0.864, 0.26, 0.8263], ["Al", 0.8183, 0.651, 0.8392], ["O", 0.6478, 0.2982, 0.505], ["O", 0.6919, 0.0483, 0.8907], ["O", 0.9066, 0.1914, 0.5421], ["O", 0.8152, 0.7833, 0.6944], ["Al", 0.2987, 0.6647, 0.6763], ["N", 0.2947, 0.2585, 0.6784], ["Ca", 0.097, 0.2314, 0.5013], ["Ca", 0.4779, 0.529, 0.7524], ["Ca", 0.9607, 0.7744, 0.566], ["O", 0.8408, 0.9476, 0.5267]]}, "definitions": "The barrier for holes is the channel's valence edge less the insulator's, and that for electrons is the insulator's conduction edge less the channel's. By our own rule, the glass's valence edge passes over one filled level for every 20 anions, which in oxides usually puts it 0.2 to 0.7 eV under the highest, and with nitrogen can put it further. Its conduction edge passes over up to as many empty levels that are spread over fewer than ten atoms.", "run_times": ["r²SCAN and HSE06 on the channel's crystal in our DFT code (8 atoms): 120 s on 16 vCPUs (Intel Xeon).", "melt, quench and vibrations of the glass with PET-MAD, 6 runs (124 atoms): 1,852 to 2,808 s each on 4 vCPUs (AMD EPYC).", "r²SCAN relaxation of the glass in our DFT code, 6 runs (124 atoms): 106 to 461 s each on 16 vCPUs (AMD EPYC, Intel Xeon).", "levels of the glass in our DFT code, once with HSE06 and twice with dielectric-dependent PBE0, 6 runs (124 atoms): 264 to 520 s each on 16 vCPUs (AMD EPYC).", "melt and quench of the insulator on the channel with PET-MAD, 10 runs (239 atoms): 692 to 1,251 s each on 16 vCPUs (AMD EPYC, Intel Xeon).", "r²SCAN relaxation of the stack in our DFT code, 10 runs (239 atoms): 143 to 732 s each on 16 vCPUs (AMD EPYC, Intel Xeon)."]}